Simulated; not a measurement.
{"formula": "CaGa2As2", "space_group": "R-3m", "property": "point defect", "of": {"defect": "Si on As's site"}, "method": {"name": "r²SCAN supercell at one k-point, searched from several starting structures in PBEsol, corrected for its size, and set against HSE06's band edges", "program": "VASP 6.6.1, with our DFT code for the band edges and the permittivity, and pydefect 0.10.1 for the correction", "known_error": "Twenty-four acceptors' levels were 0.26 eV from measured ones on average, and mostly too deep; formation energies were 0.5 eV off for Schottky and Frenkel pairs, nearly all in halides, and a like calculation of neutral oxygen vacancies was 0.8 eV off."}, "notes": ["Charges from +1 to −1 were calculated, in a supercell of 50 atoms whose images lie 10.3 Å apart. There, at one mean-value k-point, away from Γ, VASP relaxed eight defect structures with PBEsol, and then, with r²SCAN, the best at each charge that the defect held. A relaxation stops, often at its first step in the second functional, once it is predicted to gain under 4 meV more in the first or 8 meV in the second, and that gain is counted. One that runs out of steps may have up to 50 meV left. The size correction (after Kumagai and Oba) uses a static permittivity of 16.5 to 19.5 by axis, from our DFT code's perturbation theory with r²SCAN. That functional gives this crystal a direct gap of only 0.23 eV, so the permittivity is a rough one, from a coarse k-mesh that avoids the points of high symmetry."], "caution": "Some of these results are doubtful; see the notes after them.", "structure": {"cell": {"a": 3.987, "c": 24.966}, "sites": [["Ca", "3a", 0, 0, 0], ["Ga", "6c", 0, 0, 0.4513], ["As", "6c", 0, 0, 0.2564]], "relaxed_in": "r²SCAN", "starting_structure": "a calculated one from the Materials Project"}, "values": {"host_band_gap_eV": 0.4, "stable_charges": [0, -1], "transition_levels": [{"charges": "0/-1", "above_valence_band_eV": 0.01, "below_conduction_band_eV": 0.39, "kind": "shallow acceptor"}], "formation_energy_with_fermi_level_at_valence_band_top_eV": {"0": 0.07, "-1": 0.07}, "formation_energy_with_fermi_level_in_mid_gap_eV": -0.13, "growth_for_these_energies": {"favours_the_defect": "most", "chemical_potentials_from_elements_at_0_K_eV": {"Si": 0.0, "As": -0.95}, "in_equilibrium_with": ["elemental Si", "solid CaGaAs (structure by analogy)", "solid CaGa₄ from the Materials Project"]}}, "ground_state": {"method": "r²SCAN", "program": "our DFT code", "energy_above_hull_meV_per_atom": 0, "magnetic_order": "none"}, "notes_on_the_results": {"notes": ["Aligned by the mean electrostatic potential, HSE06's valence-band top lies 0.09 eV below r²SCAN's, and its conduction-band bottom 0.14 eV above r²SCAN's, whose gap is 0.17 eV with the supercell's settings. Unless it is said below, a deep level stays put while those edges move, so its depth changes by that edge's shift.", "The level (0/−1) is shallow: no deeper state of its hole was found by a search that began in PBEsol, and a hydrogen-like model with a calculated band mass of 0.13 free-electron masses binds it by under 0.01 eV.", "At a charge of −1, it has 3 Ga at 2.43 Å and 3 Ca at 2.95 Å, where As had 3 Ga at 2.52 Å and 3 Ca at 3.00 Å.", "With the Fermi level less than 0.32 eV below the conduction-band bottom its energy is below zero, so it would form until it had pushed the Fermi level back.", "With so narrow a gap in r²SCAN the bands are far from parabolic, so the band mass is rough, and so is a shallow level's depth. Only the nearest neighbours are listed, so longer bonds may be left out.", "Another form of this crystal is 2 meV per atom lower, so this one may be unstable to a distortion that this supercell can't hold.", "The remaining notes are on the crystal's structure and ground state.", "In r²SCAN, a gap as narrow as this crystal's is often half the real one, or less."]}, "run_times": {"this_property": ["Our DFT code, r²SCAN single point (5 atoms, 100 k-points): 5 s on 4 vCPUs (Intel Xeon 6975P-C).", "Our DFT code, HSE06 single point with band energies, 2 runs (5 atoms, 196 k-points, bands at 3 k-points): 32 to 47 s each on 16 vCPUs (AMD EPYC).", "Our DFT code, r²SCAN single point with band energies (5 atoms, 200 k-points, bands at 4 k-points): 8 s on 4 vCPUs (AMD EPYC 9R45).", "Our DFT code, r²SCAN DFPT permittivity and Born charges with their ground state (5 atoms, 100 k-points): 3.2 min on 4 vCPUs (Intel Xeon 6975P-C).", "Our DFT code, r²SCAN DFPT Γ-point phonons with their ground state (5 atoms, 100 k-points): 12 min on 4 vCPUs (AMD EPYC 7R32).", "pydefect, finite-size charge corrections, 7 runs: 3 s each on 4 vCPUs (AMD EPYC), summing to 21 s.", "Its runs, timed or not, include those on the perfect crystal, and any on an element, but not those behind its hull of competing phases."]}}